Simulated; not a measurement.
{"formula": "ScPt2Ga", "space_group": "Cmcm", "property": "electric field gradients and quadrupole couplings", "method": {"name": "r²SCAN", "program": "dft", "known_error": "These runs use's own PAW data, which differ from the ground state's."}, "notes": ["The gradients are for atoms at rest. Vzz is the tensor's principal value of largest size. A coupling is the size of eQVzz/h, for the isotope's tabulated quadrupole moment Q (Stone, IAEA, INDC(NDS)-0833, 2021).", "Spin–orbit coupling is left out, which can move the gradients at and beside Pt. In our tests it moved some heavy elements' by next to nothing, and Bi's in Bi₂Se₃ by over half.", "We haven't compared a gradient at Pt with measurement, so the known error doesn't cover it."], "caution": "Some of these results are doubtful; see the notes after them.", "structure": {"cell": {"a": 3.461, "b": 10.629, "c": 7.199}, "sites": [["Sc", "4c", 0, 0.0338, 0.25], ["Pt", "8f", 0, 0.3726, 0.0476], ["Ga", "4c", 0, 0.7564, 0.25]], "relaxed_in": "r²SCAN", "starting_structure": "a calculated one from the Alexandria database"}, "values": {"sites": {"Sc": {"Vzz_1e21_V_per_m2": 2.17, "asymmetry": 0.53, "isotope": "45Sc", "quadrupole_coupling_size_MHz": 11.6, "highest_NQR_line_MHz": 2.41}, "Pt": {"Vzz_1e21_V_per_m2": 22.6, "asymmetry": 0.82, "Vzz_axis": "along a"}, "Ga": {"Vzz_1e21_V_per_m2": 4.17, "asymmetry": 0.49, "isotope": "69Ga", "quadrupole_coupling_size_MHz": 17.2, "highest_NQR_line_MHz": 8.95}}}, "ground_state": {"method": "r²SCAN", "program": "dft", "energy_above_hull_meV_per_atom": 13, "magnetic_order": "none"}, "notes_on_the_results": {"notes": ["By Löwdin's projections in the DFT code, Pt's d orbitals hold 9.03 electrons, and dxy + dx²−y² − (dxz + dyz)/2 − dz² is −0.07, with z along the axis of Vzz. These counts move charge from anions to cations, so they compare only between sites with like neighbours, and to about 0.03 electron. A positive imbalance makes Vzz more positive, but uneven p orbitals, which aren't counted, often outweigh it.", "The gradient at Pt is what is left of large parts that cancel.", "At Sc and Ga, a coarser mesh of k-points may change the gradient by up to a quarter, or by 0.04 × 10²¹ V/m² where it is small.", "Where the asymmetry is near 1, Vzz's sign and axis say little.", "The remaining notes are on the crystal's structure and ground state.", "Another structure of this formula, one from OQMD in space group P6_3/mmc, lies 6 meV per atom below the crystal."]}, "run_times": {"this_property": ["r²SCAN single point with electric field gradients (8 atoms, 3,024 k-points): 2.2 min on 4 vCPUs (Intel Xeon).", "r²SCAN single point with electric field gradients on a coarser k-mesh as a check (8 atoms, 1,296 k-points): 55 s on 4 vCPUs (Intel Xeon).", "r²SCAN single point (8 atoms, 750 k-points): 38 s on 4 vCPUs (AMD EPYC).", "Together these used 15 vCPU-minutes."]}}